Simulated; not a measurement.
{"formula": "YB5O9", "space_group": "P2_1/c", "property": "effective masses", "method": {"name": "r²SCAN without spin–orbit coupling or phonons, as the bare bands' conductivity masses, averaged over each edge's carriers at 300 K", "program": "The DFT code and BoltzTraP2 26.3.1"}, "notes": ["A carrier's mass is the harmonic mean over directions.", "The distance to the next band is the least at one k-point, among the states within 0.1 eV of the edge.", "Coordinates of k are in the reciprocal axes of the conventional cell.", "The remaining notes are on the crystal's structure and ground state.", "The gap in r²SCAN is typically 20 to 30% too narrow, by our tests."], "caution": "Some of these results are doubtful; see the notes after them.", "values": {"electron_mass_mₑ": 4.2, "electron_masses_by_direction_mₑ": {"at 8° from c": 2.4, "along b": 4.5, "at 8° from the normal to the bc plane": 12}, "electron_density_of_states_mass_mₑ": 4.4, "effective_density_of_conduction_states_at_300_K_per_cm3": 2.4e+20, "conduction_bottom_at": "zone-boundary point k = (0.5, 0, 0)", "distance_to_the_next_conduction_band_eV": 0.0, "hole_mass_mₑ": 7.1, "hole_masses_by_direction_mₑ": {"at 15° from the normal to the bc plane": 5.0, "at 15° from c": 8.9, "along b": 9.1}, "hole_density_of_states_mass_mₑ": 9.3, "effective_density_of_valence_states_at_300_K_per_cm3": 7.1e+20, "valence_top_at": "near k = (0.41, 0, 0.29)", "distance_to_the_next_valence_band_eV": 0.0}, "structure": {"cell": {"a": 6.317, "b": 11.37, "c": 8.007, "beta": 105.42}, "sites": [["Y", "4e", 0.2533, 0.1798, 0.1395], ["B", "4e", 0.0004, 0.5959, 0.7212], ["B", "4e", 0.2128, 0.0583, 0.4489], ["B", "4e", 0.2651, 0.7481, 0.3291], ["B", "4e", 0.2985, 0.6251, 0.5872], ["B", "4e", 0.3695, 0.0291, 0.7554], ["O", "4e", 0.0642, 0.6151, 0.5613], ["O", "4e", 0.0726, 0.6996, 0.8366], ["O", "4e", 0.0849, 0.0161, 0.2951], ["O", "4e", 0.2404, 0.0978, 0.8286], ["O", "4e", 0.2669, 0.1737, 0.4466], ["O", "4e", 0.2912, 0.5142, 0.0902], ["O", "4e", 0.3556, 0.6554, 0.4297], ["O", "4e", 0.3863, 0.7179, 0.7193], ["O", "4e", 0.4123, 0.5143, 0.6591]], "relaxed_in": "r²SCAN", "starting_structure": "a calculated one from the Materials Project"}, "ground_state": {"method": "r²SCAN", "program": "dft", "energy_above_hull_meV_per_atom": 0, "magnetic_order": "none"}, "notes_on_the_results": {"on_the_method": {"known_error": "We have no test on bands as narrow as its electrons' and holes', whose masses depend strongly on the functional, and whose real carriers often hop as small polarons."}}, "run_times": {"this_property": ["r²SCAN single point with band energies, 6 runs (60 atoms, 20 k-points): from 8 s (bands at 1 k-point) to 74 s (bands at 320 k-points) on 16 vCPUs (AMD EPYC), summing to 4.2 min.", "BoltzTraP2, band interpolation and Boltzmann transport (60 atoms, 13 bands, 476 irreducible k-points): 6 s on 4 vCPUs (AMD EPYC).", "Together these used 68 vCPU-minutes."]}}